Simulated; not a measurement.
{"formula": "K7CaGd2B15O30", "space_group": "R32", "property": "band gap", "method": {"name": "HSE06, without phonons or spin–orbit coupling", "program": "dft", "known_error": "In our tests on 19 crystals other than halides to which it gave over 6 eV, HSE06 missed the measured gap, mostly an edge of absorption, by 0.65 eV on average, and was usually too narrow."}, "notes": ["HSE06 with spin–orbit coupling isn't set up here for magnets.", "Coordinates of k are in the reciprocal axes of the conventional cell.", "The remaining notes are on the crystal's structure and ground state.", "r²SCAN can choose the wrong magnetic order, or give one to a crystal that really has none."], "caution": "The crystal's structure or ground state is in some doubt; see the notes after the results.", "values": {"band_gap_eV": 6.02, "gap_type": "direct", "valence_top_at": "Γ", "conduction_bottom_at": "Γ", "least_direct_gap_eV": 6.02, "band_gap_with_spin_orbit_eV": null}, "structure": {"cell": {"a": 13.43, "c": 14.934}, "sites": [["K", "3a", 0, 0, 0], ["K", "9d", 0.4967, 0, 0], ["K", "9e", 0.4687, 0, 0.5], ["Ca", "3b", 0, 0, 0.5], ["Gd", "6c", 0, 0, 0.2768], ["B", "9d", 0.7529, 0, 0], ["B", "18f", 0.0801, 0.5626, 0.2741], ["B", "18f", 0.0972, 0.8679, 0.1385], ["O", "18f", 0.0061, 0.8206, 0.0796], ["O", "18f", 0.0122, 0.4971, 0.2018], ["O", "18f", 0.0286, 0.5928, 0.3407], ["O", "18f", 0.0569, 0.1659, 0.2022], ["O", "18f", 0.0685, 0.1426, 0.6119]], "relaxed_in": "r²SCAN", "starting_structure": "a measured one from the Crystallography Open Database"}, "ground_state": {"method": "r²SCAN", "program": "dft", "energy_above_hull_meV_per_atom": 6, "band_gap_eV": 4.85, "magnetic_order": "ferromagnetic", "kind_of_order_is_decided_in_this_method": false}, "notes_on_the_results": {"notes": ["Both edges belong to the majority spin.", "The valence bands are as high at the zone-boundary point k = (0.5, 0.5, 0), to within 0.01 eV.", "The remaining notes are on the crystal's structure and ground state.", "The magnetic order is undecided, since the lowest states are too close to rank with confidence."]}, "run_times": {"this_property": ["HSE06 single point (55 atoms, 2×2×2 k-mesh, spin-polarised): 71 s on 16 vCPUs (AMD EPYC)."]}}